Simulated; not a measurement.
{"formula": "TiCrP", "space_group": "P-62m", "property": "magnetic ground state among collinear orders", "method": {"name": "r²SCAN", "program": "dft", "known_error": "On metals of V to Ni other than oxides and halides in our tests, it told rightly whether a magnet has a net moment or is an antiferromagnet in 82 of 96, made strong magnets' net moments 14% too large on average, and gave moments to 13 of 22 that have no magnetic order."}, "notes": ["The moments are spins alone, and a site's is that within a sphere whose radius is about 0.4 of its atom's shortest bond.", "Moments that are too large can reverse the polarisation's sign, as they do in iron.", "In our tests r²SCAN made most magnetic metals' net moments too large, a few by over half. A weak moment can be several times too large, and even a large one may not be real."], "caution": "Some of these results are doubtful; see the notes after them.", "structure": {"cell": {"a": 6.378, "c": 3.235}, "sites": [["Ti", "3f", 0.4048, 0, 0], ["Cr", "3g", 0.7466, 0, 0.5], ["P", "1a", 0, 0, 0], ["P", "2d", "1/3", "2/3", 0.5]], "relaxed_in": "r²SCAN", "starting_structure": "a measured one from the Crystallography Open Database"}, "values": {"magnetic_order": "ferromagnetic", "kind_of_order_is_decided_in_this_method": true, "net_moment_μB_per_formula_unit": 0.28, "magnetisation_T": 0.087, "site_moments_μB": {"Ti": -0.17, "Cr": 0.46}, "spin_polarisation_at_fermi_level_percent": -59, "list_of_orders": [{"order": "parallel spins", "energy_meV_per_magnetic_atom": 0}, {"order": "spins opposed in all of the Cr–Cr pairs at 3.23 Å and none at 4.19 Å (no moment on Ti and 0.3 μB on Cr)", "energy_meV_per_magnetic_atom": 4.9}, {"order": "spins opposed in none of the Cr–Cr pairs at 3.23 Å and 2/3 at 4.19 Å (no moment on Ti and 0.2 μB on only 2/3 of the Cr)", "energy_meV_per_magnetic_atom": 6.2}]}, "ground_state": {"method": "r²SCAN", "program": "dft", "energy_above_hull_meV_per_atom": 0}, "notes_on_the_results": {"notes": ["By their coarse meshes of k-points, the list's energies can be several meV off.", "The polarisation is averaged over about 0.1 eV, and is negative since it favours the minority spin.", "Learned potentials relaxed some other structures of this formula and put them higher, and DFT didn't calculate them, so one may still be lower.", "DFT often gives a metal weak moments that the real one lacks, so this one's may not be real.", "This is the lowest state found from 20 collinear starts. The list's distances and energies, per Cr, are from rougher runs with fewer k-points, on the structure relaxed from parallel spins. With the full k-points, and relaxed only where that promised a gain, the best other state lies 4.7 meV per Cr higher. The list leaves out the state without moments, which lies at +6.3."]}}